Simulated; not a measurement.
{"title": "Electromigration: the electrons' wind on Pd as it jumps into a vacancy of Pd2Si", "method": "Plane-wave PAW DFT, at 570 eV with a Fermi–Dirac smearing of 0.1 eV and no spin–orbit coupling, in a cell of 108 sites at the cold lattice. r²SCAN relaxed this named jump's ends, from shaken starts, and its path, by a nudged elastic band of five images that also tried three routes to the side, and searched its start and top for lower electronic states. Other routes through the crystal weren't searched here. On a spline through that band, and with no further relaxation, 13 images (half of them by symmetry) gave self-consistent Hamiltonians on 5×5×5 k-points, which the program projected on s, p and d orbitals on 2×2×2. The highest energy is that of a parabola through the top three. The wind is from our own script, and not from that program. It sets each Hamiltonian into the infinite crystal, solves for the scattered waves at the Fermi level (broadened by 0.06 eV) to all orders, fills them as a current would with one relaxation time for all, and sums their work on the atom and its yielding neighbours. Between images it interpolates the Hamiltonians by a cubic, and takes more points of that wherever the force peaks. PBEsol, RPBE and LAK take the same path, scaled to each one's own volume of the crystal, and start from the same spin state. This is a jump in the bulk, whereas atoms in a thin line mostly move along its boundaries and faces. LAK's energies aren't given.", "our tests": "From cells of 64 sites to ones of 108 or 125, r²SCAN's K changed by 1 to 11% for the own atoms of Al, Cu and Mo, by 9 µΩ·cm (over half of a value near zero) for Rh's, and by 40% for Ni in NiAl. From about 100 sites to twice as many, it changed by 7% for that jump and by 4% for one of Al in CuAl2. Twice as many images changed it by 2% or less for Mn in Cu and Nb in Al3Nb, by 3 and 12 µΩ·cm (17% and nearly all, of values near zero) for Ir in IrAl and Rh in RhSi, and by 6 to 48% for Co in Cu, Rh, Ir, W and Co2Si, whose electronic state seems to switch on the way. A band of 11 images changed it by at most 5% in five crooked jumps, and twice the broadening raised Mo's by 11%. On unrelaxed jumps in PBEsol, a rough second route through the program's own linear response gave the force at the top within about 15% in Cu and Al and 35% in Mo. The single relaxation time is untested, and matters most where electrons and holes nearly cancel.", "lab check": "This method missed its lab check. Against 14 firmly measured effective charges times resistivities, nearly all in noble or simple metals, the main method had the wrong sign in 1 (sodium, whose cold cell distorted), and erred by a factor of 1.7 on average, with a wrong sign counted as tenfold. Against 14 less certain ones it had the wrong sign in 4, and the factor was 3.3. In transition metals its sign was wrong in 3 of 4. Most measurements include the direct force, and laboratories differ severalfold. We found none for Ru, Mo, Rh, Ir, W or a compound.", "host": {"formula": "Pd2Si", "structure": "Fe2P type", "space group": "P-62m (189)", "a, b and c in r²SCAN, Å": [6.471, 6.471, 3.502], "note": "In r²SCAN this crystal distorts easily beside a defect, by an amount that depends on the cell's shape."}, "jump": {"sites": "from the Pd site 3f to another", "length, Å": 2.97, "in units of a, b and c": [0.26, -0.26, 0.0], "its path, in r²SCAN": "With its copies this jump leads only among a few sites, so it carries no matter by itself."}, "result": {"about": "K is the current's work over the whole jump, divided by the jump's length, the charge e and the current density. It's negative where the atom is pushed along the electrons' flow, towards the anode, and K over the metal's resistivity is the wind's part of this jump's effective charge Z*. The field's direct force isn't in it. An element's measured Z* combines all the jumps that carry it through the crystal, and a solute's also has the flow of vacancies around it.", "the wind's coefficient K, in µΩ·cm, for a current along the jump": {"r²SCAN": -143, "PBEsol": -151, "RPBE": -144, "LAK": -140}, "K with the Fermi level 0.05 eV lower and higher, in r²SCAN": [-146, -141], "direction": "As calculated, with the current along the jump, the wind pushes it along the electrons' flow in each method, and their range is 8% of their mean. K's real sign may be the opposite, since this method often had the wrong sign against the few, uncertain measurements in transition metals. This record's doubts may reach the sign too.", "the size of its mean force at 10 MA/cm², in r²SCAN, eV/µm": 0.14, "the highest energy over the start, with no current, eV": {"r²SCAN": 2.4, "PBEsol": 2.54, "RPBE": 2.15}, "rates": {"about": "The common logarithm of (kT/h) exp(−E/kT), per second, for this jump once the vacancy is there, with the highest energy as E. The prefactor is assumed, so it may be a power of ten or two off. In our tests, larger cells changed such barriers by up to 7%, or by up to about 2.5 powers of ten at 105 °C.", "105 °C": {"r²SCAN": -19.1, "PBEsol": -21.0, "RPBE": -15.8}, "400 °C": {"r²SCAN": -4.8, "PBEsol": -5.9, "RPBE": -2.9}}}, "along the path, in r²SCAN": {"the atom's progress along the jump at each image, Å": [0.05, 0.13, 0.28, 0.52, 0.82, 1.15, 1.49, 1.82, 2.15, 2.46, 2.7, 2.84, 2.92], "energy at each image, eV": [0.0, 0.08, 0.3, 0.81, 1.55, 2.18, 2.4, 2.18, 1.55, 0.81, 0.3, 0.08, 0.0], "K in each stretch between images, µΩ·cm": [167, 162, 145, 21, -282, -592, -594, -282, 21, 146, 164, 172], "its nearest atoms in r²SCAN, Å": {"at the start": ["1 Si at 2.38", "2 Si at 2.42", "1 Si at 2.45", "2 Pd at 2.83", "2 Pd at 2.84", "2 Pd at 2.85"], "at the top": ["2 Si at 2.26", "2 Pd at 2.58", "1 Si at 2.59", "1 Si at 2.60"]}, "the whole defect's resistivity, µΩ·cm per at.%": {"by our script, with Ziman's formula, along the jump": {"at the start": 17.4, "at the middle image": 55.5}, "at the start, as a mean over directions": {"by that formula": 16.2, "by the program's own solver, in r²SCAN": 14.2}}}, "doubts": ["Some of these results are doubtful; see the notes after them."], "series": ["The electrons' wind on the host atoms in conductors for wiring"], "structures, in r²SCAN": {"crystal": {"primitive vectors, Å": [[0.0, 0.0, 3.502], [6.4713, 0.0, 0.0], [-3.2356, 5.6043, 0.0]], "atoms, Å": ["Si 0 3.7362 0", "Si 3.2356 1.8681 0", "Si 0 0 1.751", "Pd 4.7587 0 0", "Pd -2.3794 4.1212 0", "Pd 0.8563 1.4831 0", "Pd 2.5472 0 1.751", "Pd -1.2736 2.2059 1.751", "Pd 1.9621 3.3984 1.751"], "supercell, in primitive vectors": [[0, 2, 1], [0, -1, -2], [-4, 0, 0]]}, "the jump's two sites, Å": [[4.7587, -0.0, 0.0], [7.3275, -1.4831, 0.0]], "the atom and its nearest at the start, from its first site": ["Pd 0.025 -0.051 0", "Si -1.511 -1.872 0.001", "Si 1.764 -0.093 -1.68", "Si 1.765 -0.092 1.681", "Si -1.502 1.86 0", "Pd -2.207 -0.016 -1.746", "Pd -2.207 -0.017 1.747", "Pd 0.657 -2.285 -1.64", "Pd 0.659 -2.285 1.64", "Pd 0.455 2.178 -1.727", "Pd 0.457 2.179 1.728", "Pd 2.601 1.432 -0.001", "Pd 0.02 -0.041 3.444", "Pd 0.02 -0.041 -3.444", "Si 1.742 -3.727 -0.001", "Si 1.717 3.713 0", "Pd -0.699 -4.114 -0.001", "Pd -3.896 -1.496 0", "Pd -3.883 1.468 0.001"], "the atom and its nearest at the top, from its first site": ["Pd 1.121 -1.017 0.001", "Si 1.745 0.052 -1.886", "Si 1.743 0.053 1.887", "Pd 0.347 -2.347 2.072", "Pd 0.351 -2.348 -2.072", "Si -1.361 -1.767 0", "Si 1.708 -3.551 0", "Pd 2.558 1.458 0", "Pd -0.635 -4.044 0", "Pd 0.314 2.062 1.647", "Pd 0.319 2.064 -1.648", "Pd 4.197 -0.181 1.652", "Pd 4.199 -0.182 -1.651", "Pd -2.061 0.015 1.583", "Pd -2.061 0.018 -1.585", "Pd 3.6 -3.266 -1.583", "Pd 3.603 -3.267 1.584", "Pd -0.011 0.004 3.554", "Pd -0.01 0.003 -3.554", "Pd 2.571 -1.492 3.555", "Pd 2.573 -1.491 -3.555"]}, "notes_on_the_results": {"doubts": ["Even the cell's outer half moves by 0.07 Å (rms), so the strain fills the cell. "]}, "run_times": ["r²SCAN relaxation of the perfect crystal (9 atoms): 19 s on 8 vCPUs (AMD EPYC).", "r²SCAN relaxations and nudged elastic band in the DFT code, in which at least one calculation stopped for want of memory (107 atoms): 3,339 s on 16 vCPUs (AMD EPYC).", "r²SCAN relaxations and nudged elastic band in the DFT code (107 atoms): 223 s on one H200.", "r²SCAN single points along a jump, with their models in local orbitals, in the DFT code (107 atoms): 15,937 s on 32 vCPUs (Intel Xeon).", "PBEsol stresses of the perfect crystal, for its volume, in the DFT code (9 atoms): 35 s on 8 vCPUs (AMD EPYC).", "PBEsol single points along a jump, with their models in local orbitals, in the DFT code (107 atoms): 4,404 s on 32 vCPUs (Intel Xeon).", "RPBE stresses of the perfect crystal, for its volume, in the DFT code (9 atoms): 41 s on 8 vCPUs (AMD EPYC).", "RPBE single points along a jump, with their models in local orbitals, in the DFT code (107 atoms): 14,221 s on 32 vCPUs (Intel Xeon).", "LAK stresses of the perfect crystal, for its volume, in the DFT code (9 atoms): 40 s on 8 vCPUs (AMD EPYC).", "LAK single points along a jump, with their models in local orbitals, in the DFT code (107 atoms): 2,869 s on 32 vCPUs (AMD EPYC).", "r²SCAN residual resistivity in the DFT code (107 atoms): 344 s on 16 vCPUs (AMD EPYC)."]}